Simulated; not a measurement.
{"formula": "Y4MgPdZn2", "space_group": "R-3m", "property": "optical response and colour of a metal", "method": {"name": "r²SCAN", "program": "dft", "known_error": "In our tests on 21 metals, its reflectance near 633 nm missed the measured one by 4 percentage points in the median, but by 19 to 28 in copper, TiN and AuAl₂, and in an earlier test by 38 in VN."}, "notes": ["The spectrum is that of independent particles, without local fields or spin–orbit coupling. The free electrons' damping isn't calculated, but taken as 0.1 eV. The transitions between bands are smeared by 0.1 eV, and their lifetimes, which would smooth peaks and dips, are left out.", "A reflectance is a flat surface's at normal incidence, and the colour is that of its mirror reflection in daylight. They and ε are means over polarisations. The film is free-standing and has that mean ε, and the sunlight is AM1.5G. The sphere is far smaller than the wavelength, and a value for a range is a mean over photon energy.", "The lowest plasmon is taken as the first energy at which ε₁ rises through zero with an ε₂ under 2, or under 5 if that zero is sharp. The strongest peak of energy loss can lie far higher. Over 8 eV ε₁ often grazes zero, so the plasmon can be many eV wide, and another zero could have counted. Its energy hasn't been tested against measurement."], "structure": {"cell": {"a": 5.093, "c": 24.924}, "sites": [["Y", "6c", 0, 0, 0.1306], ["Y", "6c", 0, 0, 0.3832], ["Mg", "3a", 0, 0, 0], ["Pd", "3b", 0, 0, 0.5], ["Zn", "6c", 0, 0, 0.2604]], "relaxed_in": "r²SCAN", "starting_structure": "a calculated one from the Alexandria database"}, "values": {"unscreened_plasma_energy_of_free_electrons_eV": 3.31, "least_unscreened_plasma_energy_over_polarisations_eV": 3.12, "polarisation_of_plasmon_and_onset": "none, as they are those of the mean ε", "lowest_plasmon_eV": 12.07, "interband_onset_eV": null, "reflectance_percent": {"450 nm": 51, "550 nm": 48, "633 nm": 49, "650 nm": 48}, "permittivity_at_633_nm": {"ε1": 0.38, "ε2": 15}, "interband_ε2": {"0.5 eV": 79, "0.75 eV": 43, "1 eV": 26, "1.25 eV": 19, "1.5 eV": 15, "2 eV": 15, "3 eV": 9.2, "5 eV": 7.0}, "colour_CIELAB": {"L*": 75, "a*": 1, "b*": -1, "C*": 1}, "sunlight_absorbed_by_an_opaque_piece_percent": 44, "daylight_through_a_10_nm_film_percent": 31, "width_of_hyperbolic_range_eV": 0.0, "absorption_of_a_small_sphere_in_water_um2_per_um3": {"400 to 700 nm": 20, "700 to 1350 nm": 8.0}, "mean_interband_ε2_from_800_to_2500_nm": 33}, "ground_state": {"method": "r²SCAN", "program": "dft", "energy_above_hull_meV_per_atom": 16, "magnetic_order": "none"}, "notes_on_the_results": {"notes": ["The free electrons' plasma energy is 3.31 eV (3.4 across c and 3.1 along c). The mean ε₁ first rises through zero at 1.75 eV, but with an ε₂ of 14 that is too damped to count as a plasmon. The lowest zero that is sharp, or has little loss, is the plasmon at 12.07 eV.", "The mean ε₂ of the transitions between bands is already over 1 at 0.3 eV, the lowest energy that is looked at, so no onset is given. A clear window, in which it stays under 1 just above the plasmon, is looked for only where the plasmon lies under 5 eV.", "At 633 nm, by axis, ε is 0.63 + 16i across c and −0.13 + 14i along c.", "Between 0.5 and 5 eV, a small sphere of it in water absorbs with its most prominent peak at 4.60 eV, where its cross-section for each volume is 82 μm² per μm³ and ε is −2.7 + 5.6i for the polarisation that absorbs most. The sphere's plasmon needs ε₁ near −3.5 and a small ε₂.", "From 3.20 eV to 3.87 eV, ε₁ is negative for one polarisation and positive for another, and that is the widest of several such stretches. But to count as hyperbolic it has to be larger in size than ε₂ in both, and no such range is 0.05 eV wide. Within that stretch it comes nearest at 3.76 eV, where ε is 0.64 + 9.7i across c and −1.1 + 9.7i along c."]}, "run_times": {"this_property": ["r²SCAN single point with independent-particle optics (8 atoms, 392 k-points, 127 bands, k·p interpolation between the k-points): 64 s on 4 vCPUs (AMD EPYC)."]}}